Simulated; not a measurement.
{"material": "amorphous SiO₂/largely crystalline HfO₂ with an oxide layer of 75% Li and 25% Ba", "family": "dipole layers between amorphous silica and largely crystalline hafnia", "design": {"dopant": "Li", "codopant": "Ba", "share": 25}, "added_cations_1e14_per_cm2": {"Ba": 1.81, "Li": 5.44}, "method": "Learned potentials made this structure. NEP89 quenched the two films, and PET-MAD relaxed them, and then, with every mass set to 25 u, melted the middle of the stack at 5000 K, held it at 3200 K for 4.5 ps, cooled it to 1400 K in 9 ps and then to 100 K, and relaxed it. r²SCAN at 500 eV (PAW, Γ point, dipole correction) then relaxed it for up to 12 steps, towards 0.12 eV/Å. Atoms tagged 0 stayed where the potentials put them, and those tagged 2 moved as one body. The undoped stacks' and crystalline oxides' values were calculated beforehand in the DFT code, with the same PAW files. A threshold shift is the vacuum step of a blank, which is the same stack with a layer of HfO₂, less this stack's.", "check_against_measurements": "This method missed its check: for six elements, differences between mean shifts were 0.32 V off, where 0.25 was allowed and predicting no change gives 0.44. That supports a large change's direction, and not its size. The other quantities are unchecked. No measured shift was compared for Ba. No measured shift was compared for Li.", "limits": "There is no silicon channel, gate metal or fixed charge, and the layer was put at the interface by hand. The potentials have no explicit long-range electrostatics. PET-MAD's energies favour large dipoles more than r²SCAN's do, so it probably exaggerates differences between layers. The slab's free faces can set its gap. The melt's height is fixed by an assumed volume for each oxide, which the added thickness mostly repeats.", "note": "This is one small glass. Its step scatters from glass to glass by 0.6 to 1.2 V, depending on the layer, so only the mean of many is a prediction. A state's shares are as the DFT code divides it among the atoms, and another division would give other shares.", "zero_of_the_shifts": "The blank only adds HfO₂ to HfO₂, which should shift nothing, yet its vacuum step lies 0.26 ± 0.05 V from that of the stack with no layer, for an unknown cause. So the zero of these shifts is unsure by about that much, and those from the blank were mostly more negative than the measured ones.", "threshold_shift_of_all_cells_V": {"mean": -1.077, "standard_error": 0.077, "cells": 126, "mean_from_the_stack_with_no_layer": -0.805}, "r2SCAN": {"vacuum_step_hafnia_less_silica_eV": -0.386, "slab_gap_eV": 4.231, "highest_filled_state_shares": {"O": 0.94, "Si": 0.01, "Hf": 0.05, "Li": 0.0, "Ba": 0.0}, "lowest_empty_state_shares": {"O": 0.55, "Si": 0.07, "Hf": 0.27, "Li": 0.05, "Ba": 0.06}, "threshold_shift_V": -1.316, "largest_force_left_eV_per_angstrom": 0.118, "dopants": {"Ba": {"effective_coordination_number": 5.47, "oxygen_bond_angstrom": 2.729, "share_of_its_oxygens_on_Si": 0.82, "share_of_its_oxygens_on_Hf": 0.45}, "Li": {"effective_coordination_number": 3.37, "oxygen_bond_angstrom": 1.966, "share_of_its_oxygens_on_Si": 0.47, "share_of_its_oxygens_on_Hf": 0.84}}, "Si_O_Si_bridges": 41, "oxygens_on_one_Si": 14, "O_O_bonds": 0}, "structure_from_the_learned_potentials": {"cell_angstrom": [10.5, 10.5, 28.0], "elements": "O O O O O Si Si Si Si O Si Si O O O O O O O O Si Si O O Si Si O O O O Si O O Si Si O O Si O O Si Si Si Si O Si O O O O O O Si Si O O O Si O O O O O Si O O O O O Si O O Hf O Hf Hf Hf Hf O O O O O O O O O O O Hf O O O O O O O O O O O O O O Hf Hf Hf O O O O O Hf Hf Hf O O O O O Hf Hf Hf Hf Hf Hf O Hf O Hf Hf O O O O O Hf Hf O O Hf O O O Li O O Li O Li O Li Ba Li O Li Ba", "tags": "0110100111100100111001010110001111000011111110111000011100000000001110012211112111212112212221211212122112122121212112121221222211221111212221121111111111111", "positions_angstrom": [[1.5, 6.109, 8.618], [1.12, 6.613, 11.932], [3.587, 6.566, 10.034], [9.453, 1.032, 5.291], [3.479, 9.202, 13.917], [4.208, 8.184, 6.296], [9.647, 2.476, 6.086], [0.945, 8.137, 11.438], [3.378, 9.762, 12.419], [4.761, 9.921, 11.535], [6.79, 4.278, 9.378], [3.072, 6.487, 8.485], [7.533, 4.379, 7.988], [9.651, 5.761, 9.764], [8.498, 3.562, 5.673], [2.8, 2.696, 7.61], [4.434, 2.198, 11.082], [8.578, 1.006, 12.419], [5.57, 4.595, 14.554], [9.347, 2.106, 7.649], [7.524, 4.675, 6.401], [8.908, 5.285, 11.157], [7.769, 8.031, 7.73], [2.766, 0.787, 12.479], [6.704, 9.218, 7.76], [0.104, 6.831, 8.977], [5.661, 7.583, 11.333], [3.265, 4.152, 5.526], [8.193, 6.123, 6.017], [9.105, 8.671, 5.49], [2.808, 2.018, 11.374], [4.616, 2.28, 15.133], [9.111, 0.473, 9.811], [5.43, 1.02, 15.802], [9.963, 10.041, 5.803], [0.976, 9.902, 5.283], [5.645, 8.907, 6.575], [2.952, 1.328, 8.475], [7.42, 9.386, 11.32], [2.137, 3.228, 12.091], [4.954, 6.231, 10.816], [4.837, 5.813, 13.809], [8.075, 0.387, 11.066], [5.341, 1.685, 9.817], [9.885, 4.744, 12.348], [2.338, 2.895, 6.054], [2.326, 8.964, 11.487], [3.295, 5.981, 14.243], [5.935, 5.584, 9.725], [3.351, 7.867, 7.649], [0.69, 3.065, 5.922], [9.98, 10.101, 7.425], [4.397, 5.188, 6.164], [5.919, 9.066, 10.772], [5.886, 9.091, 9.172], [6.678, 1.124, 10.52], [5.934, 4.643, 5.961], [2.359, 10.478, 5.898], [3.961, 5.355, 7.732], [3.424, 9.337, 5.476], [2.252, 0.192, 7.53], [2.692, 1.472, 5.304], [4.458, 0.77, 8.739], [8.807, 7.499, 6.623], [10.143, 7.243, 7.486], [4.354, 6.725, 5.549], [0.366, 8.136, 9.91], [7.81, 4.134, 10.665], [5.799, 3.042, 9.109], [9.003, 0.622, 8.206], [7.481, 0.161, 7.777], [2.233, 1.537, 9.914], [3.918, 5.015, 22.288], [5.068, 3.264, 22.713], [7.494, 8.521, 18.354], [2.937, 1.336, 18.573], [4.991, 8.838, 15.487], [0.22, 10.457, 17.007], [10.318, 3.274, 22.717], [1.224, 10.152, 18.99], [3.65, 7.853, 16.772], [1.511, 3.376, 19.064], [2.626, 3.272, 22.664], [6.102, 0.042, 14.692], [5.389, 5.016, 20.899], [9.286, 1.16, 17.554], [9.19, 3.75, 18.46], [5.388, 8.517, 20.896], [10.315, 10.273, 22.712], [9.994, 6.698, 13.286], [7.873, 10.271, 22.662], [7.915, 8.521, 20.705], [5.389, 1.519, 20.894], [0.862, 7.124, 14.762], [2.623, 10.269, 22.659], [6.911, 10.344, 18.964], [1.75, 1.293, 16.992], [2.667, 1.524, 20.704], [9.174, 6.366, 18.099], [2.666, 8.523, 20.7], [6.492, 8.268, 16.678], [5.065, 10.268, 22.709], [5.063, 6.766, 22.712], [4.853, 5.391, 12.191], [2.482, 6.412, 15.977], [1.254, 10.274, 21.186], [10.016, 7.249, 16.468], [7.916, 5.02, 20.707], [10.314, 6.77, 22.713], [4.379, 0.018, 16.477], [7.871, 6.774, 22.662], [6.646, 4.983, 16.886], [6.507, 3.268, 21.187], [7.703, 1.672, 18.486], [1.257, 3.274, 21.188], [0.751, 5.46, 16.681], [3.528, 4.951, 16.825], [7.918, 1.523, 20.706], [3.783, 10.069, 18.854], [7.875, 3.271, 22.664], [0.333, 4.889, 18.556], [3.916, 8.517, 22.285], [9.166, 8.521, 22.29], [7.631, 5.054, 18.578], [6.503, 6.768, 21.188], [9.169, 5.02, 22.291], [2.622, 6.773, 22.655], [3.921, 1.517, 22.288], [1.458, 6.711, 19.059], [5.105, 3.776, 16.56], [6.504, 10.269, 21.187], [0.138, 8.523, 20.9], [8.776, 6.853, 14.933], [6.658, 3.319, 19.103], [6.486, 1.861, 16.758], [5.646, 7.204, 14.178], [9.17, 1.523, 22.291], [2.51, 8.601, 18.561], [0.139, 1.526, 20.9], [2.667, 5.018, 20.702], [1.252, 6.772, 21.184], [9.163, 8.911, 17.312], [10.337, 8.646, 12.55], [0.137, 5.022, 20.898], [1.271, 4.766, 11.77], [0.305, 0.002, 15.023], [8.312, 6.568, 11.955], [9.699, 10.331, 13.481], [6.679, 6.814, 19.105], [6.941, 6.466, 15.621], [1.192, 8.465, 16.895], [7.008, 7.585, 12.762], [6.486, 2.558, 13.07], [3.294, 4.372, 18.908], [4.183, 2.765, 18.087], [1.471, 9.016, 14.619], [1.858, 2.184, 14.648]]}, "structure_after_r2SCAN": {"cell_angstrom": [10.5, 10.5, 28.0], "elements": "O O O O O Si Si Si Si O Si Si O O O O O O O O Si Si O O Si Si O O O O Si O O Si Si O O Si O O Si Si Si Si O Si O O O O O O Si Si O O O Si O O O O O Si O O O O O Si O O Hf O Hf Hf Hf Hf O O O O O O O O O O O Hf O O O O O O O O O O O O O O Hf Hf Hf O O O O O Hf Hf Hf O O O O O Hf Hf Hf Hf Hf Hf O Hf O Hf Hf O O O O O Hf Hf O O Hf O O O Li O O Li O Li O Li Ba Li O Li Ba", "tags": "0110100111100100111001010110001111000011111110111000011100000000001110012211112111212112212221211212122112122121212112121221222211221111212221121111111111111", "positions_angstrom": [[1.5, 6.109, 8.618], [1.124, 6.594, 11.791], [3.609, 6.577, 10.013], [9.453, 1.032, 5.291], [3.442, 9.034, 13.805], [4.208, 8.184, 6.296], [9.647, 2.476, 6.086], [0.933, 8.129, 11.359], [3.362, 9.7, 12.355], [4.762, 9.879, 11.5], [6.778, 4.252, 9.364], [3.072, 6.487, 8.485], [7.533, 4.379, 7.988], [9.628, 5.717, 9.682], [8.498, 3.562, 5.673], [2.8, 2.696, 7.61], [4.448, 2.16, 11.088], [8.594, 0.955, 12.397], [5.451, 4.379, 14.418], [9.347, 2.106, 7.649], [7.524, 4.675, 6.401], [8.911, 5.214, 11.075], [7.769, 8.031, 7.73], [2.782, 0.736, 12.468], [6.704, 9.218, 7.76], [0.094, 6.812, 8.964], [5.678, 7.543, 11.333], [3.265, 4.152, 5.526], [8.193, 6.123, 6.017], [9.105, 8.671, 5.49], [2.826, 1.978, 11.379], [4.539, 2.063, 15.002], [9.128, 0.47, 9.802], [5.377, 0.809, 15.648], [9.963, 10.041, 5.803], [0.976, 9.902, 5.283], [5.645, 8.907, 6.575], [2.952, 1.328, 8.475], [7.438, 9.353, 11.274], [2.155, 3.192, 12.09], [4.974, 6.207, 10.774], [4.77, 5.636, 13.704], [8.083, 0.352, 11.042], [5.346, 1.666, 9.816], [9.929, 4.692, 12.233], [2.338, 2.895, 6.054], [2.3, 8.978, 11.369], [3.226, 5.823, 14.114], [5.962, 5.587, 9.678], [3.351, 7.867, 7.649], [0.69, 3.065, 5.922], [9.98, 10.101, 7.425], [4.397, 5.188, 6.164], [5.929, 9.024, 10.763], [5.884, 9.062, 9.162], [6.692, 1.102, 10.494], [5.934, 4.643, 5.961], [2.359, 10.478, 5.898], [3.961, 5.355, 7.732], [3.424, 9.337, 5.476], [2.252, 0.192, 7.53], [2.692, 1.472, 5.304], [4.458, 0.77, 8.739], [8.807, 7.499, 6.623], [10.143, 7.243, 7.486], [4.354, 6.725, 5.549], [0.31, 8.148, 9.852], [7.813, 4.055, 10.621], [5.779, 3.027, 9.097], [9.003, 0.622, 8.206], [7.481, 0.161, 7.777], [2.241, 1.524, 9.914], [3.837, 4.8, 22.094], [4.987, 3.049, 22.519], [7.478, 8.303, 18.219], [2.907, 1.099, 18.415], [4.953, 8.635, 15.385], [0.171, 10.278, 16.86], [10.236, 3.059, 22.523], [1.169, 9.941, 18.812], [3.626, 7.629, 16.642], [1.425, 3.17, 18.864], [2.544, 3.057, 22.47], [6.041, -0.169, 14.533], [5.307, 4.8, 20.705], [9.22, 0.994, 17.307], [9.107, 3.528, 18.286], [5.306, 8.302, 20.703], [10.233, 10.058, 22.518], [9.991, 6.63, 13.171], [7.791, 10.056, 22.469], [7.833, 8.306, 20.511], [5.308, 1.303, 20.7], [0.834, 6.932, 14.63], [2.542, 10.054, 22.466], [6.89, 10.134, 18.775], [1.715, 1.092, 16.848], [2.586, 1.309, 20.511], [9.088, 6.17, 17.928], [2.584, 8.307, 20.506], [6.479, 8.08, 16.535], [4.984, 10.052, 22.516], [4.981, 6.55, 22.518], [4.839, 5.286, 12.082], [2.423, 6.211, 15.865], [1.172, 10.058, 20.993], [9.98, 7.071, 16.334], [7.835, 4.804, 20.514], [10.232, 6.555, 22.519], [4.36, -0.19, 16.373], [7.79, 6.559, 22.469], [6.603, 4.774, 16.681], [6.425, 3.053, 20.994], [7.662, 1.474, 18.302], [1.175, 3.059, 20.995], [0.676, 5.245, 16.512], [3.459, 4.721, 16.66], [7.836, 1.308, 20.512], [3.736, 9.834, 18.715], [7.794, 3.056, 22.47], [0.243, 4.668, 18.383], [3.834, 8.302, 22.092], [9.085, 8.305, 22.097], [7.55, 4.847, 18.391], [6.421, 6.552, 20.994], [9.088, 4.805, 22.098], [2.54, 6.557, 22.462], [3.84, 1.302, 22.094], [1.377, 6.508, 18.854], [5.05, 3.556, 16.422], [6.423, 10.054, 20.993], [0.056, 8.307, 20.707], [8.732, 6.777, 14.783], [6.571, 3.11, 18.894], [6.447, 1.665, 16.567], [5.605, 6.996, 14.099], [9.088, 1.308, 22.098], [2.461, 8.386, 18.395], [0.058, 1.311, 20.707], [2.586, 4.802, 20.509], [1.17, 6.556, 20.99], [9.155, 8.721, 17.2], [10.327, 8.591, 12.484], [0.056, 4.806, 20.705], [1.335, 4.747, 11.686], [0.292, -0.147, 14.894], [8.28, 6.479, 11.862], [9.683, 10.224, 13.41], [6.592, 6.598, 18.918], [6.918, 6.319, 15.501], [1.17, 8.272, 16.705], [7.0, 7.444, 12.781], [6.49, 2.416, 13.066], [3.185, 4.129, 18.71], [4.122, 2.546, 17.939], [1.463, 8.871, 14.531], [1.754, 2.139, 14.596]]}, "run_times": ["melt and quench of 2 cells with the learned potential PET-MAD, 64 runs (157 atoms): 1,957 to 4,808 s each on 4 vCPUs (AMD EPYC, Intel Xeon).", "r²SCAN relaxation, 126 runs (157 atoms): 85 to 944 s each on 16 vCPUs (AMD EPYC, Intel Xeon).", "HSE06 single point, 4 runs (157 atoms): 383 to 562 s each on 16 vCPUs (AMD EPYC)."]}